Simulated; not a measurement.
{"formula": "Sr2InSi2", "space_group": "P4/mbm", "property": "orbital make-up of the electronic states", "method": {"name": "r²SCAN, with Löwdin's projections of the states", "program": "our DFT code", "known_error": "In our tests on 61 crystals, our DFT code and VASP agreed within 0.05 eV on a centre and 1 point on a share nine times in ten, but another choice of orbitals often changes a share by 10 to 60% of itself, and typically moves a centre by 0.1 eV, or by 0.3 for an early metal's d and 0.7 for a metal's p."}, "notes": ["Our DFT code projects the states on free atoms' orbitals, made orthogonal by Löwdin's method, and our own script averages over energy, so counts and shares are approximate.", "A shell's centre is the mean energy of the middle 80% of its filled states, over all its element's atoms, and its marks are the means around their 10% and 90% points. Its count includes its share of the bonds, so a formally empty shell has one too.", "Energies are from the Fermi level, and states are counted down to −17 eV. A shell may have gaps between its marks, so its centre is a mean and needn't be a level. Weight in a distant band can pull a mark far out, and the centre too.", "Densities of states are of both spins, and are converged to about 5%, except beside narrow peaks and in dips. Those at the Fermi level are averaged over about 0.1 eV, so beside a steep edge they take in its tail.", "The rest of the states lies in shells that aren't named, such as most elements' outer s, or in no orbital, as between the atoms. Most metals' empty p shells aren't projected on, so their neighbours' counts and shares take in part of that weight.", "The empty d shell of Sr is projected on for the shares, and not for the counts.", "The d shell of Sr is wide enough to take in part of the neighbours' states, so its weight at the Fermi level can be too high.", "These states are calculated without spin–orbit coupling, which would split In 5p."], "structure": {"cell": {"a": 7.431, "c": 4.804}, "sites": [["Sr", "4g", 0.1782, 0.6782, 0], ["In", "2b", 0, 0, 0.5], ["Si", "4h", 0.3875, 0.8875, 0.5]], "relaxed_in": "r²SCAN", "starting_structure": "a calculated one from the Alexandria database"}, "values": {"filled_shells": {"In 5s": {"electrons_per_atom": 1.3, "centre_eV": -5.29, "lower_mark_eV": -7.5, "upper_mark_eV": -1.8}, "In 5p": {"electrons_per_atom": 2.4, "centre_eV": -2.12, "lower_mark_eV": -6.7, "upper_mark_eV": -0.4}, "Si 3p": {"electrons_per_atom": 3.4, "centre_eV": -2.1, "lower_mark_eV": -5.6, "upper_mark_eV": -0.4}}, "states_at_the_fermi_level_per_eV_per_atom": 0.36, "mean_states_per_eV_per_atom_in_ranges_from_the_fermi_level": {"−1.5 to 0 eV": 0.6, "−0.3 to 0 eV": 0.59, "0 to 0.3 eV": 0.31, "0 to 1.5 eV": 0.34}, "shares_at_the_fermi_level_percent": {"Sr 4d": 39, "Si 3p": 38, "In 5p": 15, "In 5s": 3, "the rest": 5}, "states_at_the_fermi_level_per_eV_per_atom_of_its_element": {"Sr 4d": 0.35, "In 5s": 0.059, "In 5p": 0.26, "Si 3p": 0.34}}, "ground_state": {"method": "r²SCAN", "program": "our DFT code", "energy_above_hull_meV_per_atom": 95, "magnetic_order": "none"}, "notes_on_the_results": {"notes": ["Within 1.5 eV of the Fermi level the density of states, per eV and atom and averaged over about 0.1 eV, is highest (0.70) at −0.25 eV. It stays above half of that from −2.93 to +0.08 eV, which reaches beyond those 1.5 eV. Within 1.5 eV of the Fermi level it is lowest (0.30) at +0.55 eV."]}, "run_times": {"this_property": ["Our DFT code, r²SCAN single point with density of states, 2 runs (10 atoms, 200 k-points, 1,134-point k-mesh for the density of states): 24 to 33 s each on 16 vCPUs (Intel Xeon).", "Of these, the runs added for the analysis of the shells (methods run: r²SCAN) used 8.8 vCPU-minutes.", "Of these, the runs added for the analysis of the Fermi level (methods run: r²SCAN) used 6.4 vCPU-minutes.", "A calculation may also rest on runs that weren't added for it."]}}